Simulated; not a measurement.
{"material": "Pb(111) on BaO-ended BaTiO₃(001) (cubic perovskite structure)", "family": "metal films on oxides and halides", "design": {"metal": "Pb(111)", "substrate": "BaTiO3(001):BaO"}, "interface": "Pb(111) on BaO-ended BaTiO₃(001) (cubic perovskite structure)", "metal_structure": "fcc", "model": "A clean film on a clean face, at 0 K. It is strained to a common cell with at least six of its atoms to a layer, and never to a smaller one or a multiple of that, even where the two lattices match, so it usually meets the face at many different sites. The work of adhesion is the work to part them, or twice the metal's surface energy if that is less. The contact angle follows from it by the Young–Dupré equation.", "method": "r²SCAN+rVV10 with PAW, in the DFT code. The learned potential PET-MAD searched for the face's reconstruction and the film's placing, and DFT relaxed the lowest that it found, with the ceramic's lower half held and the film's outer layers rigid. There is no dipole correction. Each material's crystal, the ceramic's surface energy and the metal's were calculated once beforehand, and aren't among this design's timed runs. The crystals are from the DFT code, and a surface energy whose method isn't given above is from the DFT code.", "check_against_measurements": {"summary": "The work of adhesion was compared with published wetting, mostly read at second hand (Harding 1970, Ogino 1973, Li 1992, Gladkikh 2015, and others). Nearly all is of liquid drops, whose works were divided by 0.78, the median ratio of the liquids' measured tensions to the calculated surface energies. On 46 pairs, changes were 0.73 J/m² off, against 0.84 for predicting none, but changes of substrate alone were no better than predicting none, and Fe, Co and Ni on silica came out about 1 J/m² too low. So the least change is supported only for a change of metal. A single contact angle, fitted to all pairs, does better, at 0.60. Pairs that reacted in the laboratory were left out, though some are allowed here, such as Ti on MgO. The angle was not scored, and the height and the barrier are unchecked. Three pairs that were found later, on Y₂O₃ and BaTiO₃, were missed by 0.4 to 0.6 J/m², and leave those figures nearly as they are. Only 16 of the listed crystals were compared, so the rest are unchecked, as are films of Sb, Bi and compounds.", "properties": {"work of adhesion": {"bar": "missed, with an error in a change of 0.73 J/m² where at most 0.45 was allowed, and 73% of signs right where 80% were needed", "least_change_taken_as_resolved": "0.8 J/m²"}}, "failed": {"a work of adhesion's change between two substrates": "an error in a change of 0.68 J/m², against a bar of 0.45 and 0.60 for predicting no change"}}, "warnings": ["There is no Hubbard U, and no spin unless the metal is a magnet, so electrons that pass to the oxide's cations are poorly described."], "work_of_adhesion_J_per_m2": 0.42, "work_to_part_J_per_m2": 0.42, "work_to_part_before_sides_relax_J_per_m2": 0.45, "work_to_part_by_PET_MAD_J_per_m2": 0.24, "given_back_as_sides_relax_J_per_m2": {"film": 0.02, "ceramic": 0.01}, "contact_angle_degrees": 96, "metal_surface_energy_J_per_m2": 0.47, "ceramic_surface_energy_mean_of_both_faces_J_per_m2": 1.28, "first_layer_above_highest_ceramic_atom_angstrom": 3.49, "first_layer_to_nearest_ceramic_atom": {"Pb–Ba": {"least_angstrom": 3.78, "mean_angstrom": 3.92, "film_atoms": 12, "film_atoms_near_the_least": 11, "near_means_within_angstrom": 0.35}, "Pb–O": {"least_angstrom": 3.18, "mean_angstrom": 3.85, "film_atoms": 12, "film_atoms_near_the_least": 3, "near_means_within_angstrom": 0.35}, "Pb–Ti": {"least_angstrom": 5.1, "mean_angstrom": 5.62, "film_atoms": 12, "film_atoms_near_the_least": 3, "near_means_within_angstrom": 0.35}}, "in_the_top_angstrom_of_a_cell_of_the_bare_face": "1 O and 1 Ba", "area_angstrom2": 126.9, "film_principal_strains": [0.0451, -0.048], "angle_as_laid_between_film_shortest_in_plane_bond_and_face_shortest_repeat_degrees": 5.7, "k_mesh": [3, 2, 1], "electron_barrier_with_HSE06_edges_eV": 1.95, "ceramic_HSE06_gap_on_its_mesh_eV": 3.24, "barrier_range_over_the_middle_atoms_eV": 0.2, "barrier_definition": "The bulk's HSE06 conduction edge, lined up on the electrostatic potential at the slab's middle atoms, less the slab's r²SCAN+rVV10 Fermi level. The range is the span of those atoms' line-ups. That span is between single sites of a thin, relaxed slab, and isn't the mean's error. In 173 test designs the innermost atoms alone moved the mean by at most about 0.25 eV.", "structure_relaxed_by_PET_MAD": {"cell_angstrom": [[3.982, 7.965, 0.0], [-11.947, 7.965, 0.0], [0.0, 0.0, 33.414]], "elements": ["Ba", "Ba", "Ba", "Ba", "Ba", "Ba", "Ba", "Ba", "O", "O", "O", "O", "O", "O", "O", "O", "Ti", "Ti", "Ti", "Ti", "Ti", "Ti", "Ti", "Ti", "O", "O", "O", "O", "O", "O", "O", "O", "O", "O", "O", "O", "O", "O", "O", "O", "Ba", "Ba", "Ba", "Ba", "Ba", "Ba", "Ba", "Ba", "O", "O", "O", "O", "O", "O", "O", "O", "Ti", "Ti", "Ti", "Ti", "Ti", "Ti", "Ti", "Ti", "O", "O", "O", "O", "O", "O", "O", "O", "O", "O", "O", "O", "O", "O", "O", "O", "Ba", "Ba", "Ba", "Ba", "Ba", "Ba", "Ba", "Ba", "O", "O", "O", "O", "O", "O", "O", "O", "Ti", "Ti", "Ti", "Ti", "Ti", "Ti", "Ti", "Ti", "O", "O", "O", "O", "O", "O", "O", "O", "O", "O", "O", "O", "O", "O", "O", "O", "Pb", "Pb", "Pb", "Pb", "Pb", "Pb", "Pb", "Pb", "Pb", "Pb", "Pb", "Pb", "Pb", "Pb", "Pb", "Pb", "Pb", "Pb", "Pb", "Pb", "Pb", "Pb", "Pb", "Pb", "Pb", "Pb", "Pb", "Pb", "Pb", "Pb", "Pb", "Pb", "Pb", "Pb", "Pb", "Pb", "Pb", "Pb", "Pb", "Pb", "Pb", "Pb", "Pb", "Pb", "Pb", "Pb", "Pb", "Pb"], "positions_angstrom": [[-7.979, 7.953, 15.478], [-7.976, 11.933, 15.482], [-3.998, 3.964, 15.478], [-4.001, 7.947, 15.475], [-4.0, 11.932, 15.473], [-7.981, 15.908, 15.49], [-0.018, 3.954, 15.484], [-0.02, 7.938, 15.482], [-5.966, 5.991, 15.454], [-5.965, 9.969, 15.445], [-1.982, 1.999, 15.442], [-1.982, 5.986, 15.45], [-1.985, 9.971, 15.46], [-5.963, 13.953, 15.441], [-9.947, 9.971, 15.443], [2.0, 5.989, 15.444], [-6.009, 5.936, 13.588], [-6.01, 9.919, 13.587], [-2.026, 1.946, 13.59], [-2.024, 5.93, 13.591], [-2.025, 9.915, 13.59], [-6.009, 13.902, 13.588], [-9.993, 9.917, 13.589], [1.956, 5.932, 13.59], [-7.945, 5.986, 13.54], [-7.946, 9.968, 13.541], [0.015, 9.965, 13.545], [-3.966, 5.984, 13.544], [-3.962, 9.967, 13.543], [-7.947, 13.949, 13.542], [0.016, 2.0, 13.54], [0.015, 5.982, 13.542], [-5.966, 7.987, 13.54], [-5.966, 11.969, 13.541], [-1.985, 4.005, 13.545], [-1.984, 7.989, 13.547], [-5.966, 4.006, 13.548], [-9.948, 7.988, 13.541], [1.998, 4.004, 13.543], [1.997, 7.986, 13.54], [-7.971, 7.959, 11.493], [-7.971, 11.941, 11.494], [-3.987, 3.975, 11.495], [-3.987, 7.958, 11.495], [-3.988, 11.941, 11.495], [-0.006, -0.007, 11.494], [-0.005, 3.975, 11.494], [-0.005, 7.957, 11.494], [-5.969, 5.978, 11.466], [-5.97, 9.961, 11.463], [-1.99, 1.997, 11.463], [-1.989, 5.979, 11.464], [-1.987, 9.961, 11.467], [-5.97, 13.944, 11.463], [-9.952, 9.961, 11.463], [1.994, 5.978, 11.463], [-5.974, 5.974, 9.522], [-5.974, 9.956, 9.522], [-1.991, 1.991, 9.522], [-1.991, 5.974, 9.522], [-1.991, 9.956, 9.522], [-5.974, 13.938, 9.522], [-9.956, 9.956, 9.522], [1.991, 5.974, 9.522], [-7.965, 5.974, 9.522], [-7.965, 9.956, 9.522], [0.0, 9.956, 9.522], [-3.982, 5.974, 9.522], [-3.982, 9.956, 9.522], [-7.965, 13.938, 9.522], [0.0, 1.991, 9.522], [-0.0, 5.974, 9.522], [-5.974, 7.965, 9.522], [-5.974, 11.947, 9.522], [-1.991, 3.982, 9.522], [-1.991, 7.965, 9.522], [-5.974, 3.982, 9.522], [-9.956, 7.965, 9.522], [1.991, 3.982, 9.522], [1.991, 7.965, 9.522], [-7.955, 7.974, 7.445], [-7.955, 11.956, 7.445], [-3.973, 3.991, 7.445], [-3.973, 7.974, 7.445], [-3.973, 11.956, 7.445], [-11.938, 7.974, 7.445], [0.009, 3.991, 7.445], [0.009, 7.974, 7.445], [-5.986, 5.961, 7.501], [-5.986, 9.943, 7.501], [-2.004, 1.978, 7.501], [-2.004, 5.961, 7.501], [-2.004, 9.943, 7.501], [-5.986, 13.925, 7.501], [-9.968, 9.943, 7.501], [1.979, 5.961, 7.501], [-5.898, 6.048, 5.63], [-5.898, 10.03, 5.63], [-1.915, 2.065, 5.63], [-1.915, 6.048, 5.63], [-1.915, 10.03, 5.63], [-5.898, 14.012, 5.63], [-9.88, 10.03, 5.63], [2.067, 6.048, 5.63], [-8.066, 5.91, 5.5], [-8.066, 9.892, 5.5], [-0.102, 9.892, 5.5], [-4.084, 5.91, 5.5], [-4.084, 9.892, 5.5], [-8.066, 13.875, 5.5], [-0.102, 1.928, 5.5], [-0.102, 5.91, 5.5], [-6.037, 7.863, 5.5], [-6.037, 11.845, 5.5], [-2.054, 3.88, 5.5], [-2.054, 7.863, 5.5], [-2.054, 11.845, 5.5], [-10.019, 7.863, 5.5], [1.928, 3.88, 5.5], [1.928, 7.863, 5.5], [-8.15, 14.158, 19.241], [-4.492, 18.775, 19.268], [-4.856, 15.468, 19.277], [-11.075, 16.197, 19.266], [-7.48, 20.858, 19.276], [-7.815, 17.523, 19.243], [-14.073, 18.149, 18.983], [-10.428, 22.814, 19.132], [-10.762, 19.51, 19.235], [-17.131, 20.126, 19.234], [-13.46, 24.788, 19.144], [-13.797, 21.477, 19.034], [-6.813, 15.7, 21.972], [-7.126, 12.37, 21.972], [-3.463, 17.006, 21.96], [-9.802, 17.719, 21.972], [-10.129, 14.384, 21.973], [-6.474, 19.022, 21.973], [-12.827, 19.701, 21.867], [-13.146, 16.399, 21.905], [-9.49, 21.049, 21.965], [-15.751, 21.652, 21.932], [-16.075, 18.337, 21.887], [-12.462, 23.002, 21.866], [-5.201, 17.242, 25.054], [-5.532, 13.923, 25.054], [-5.864, 10.605, 25.054], [-8.187, 19.233, 25.054], [-8.519, 15.914, 25.054], [-8.851, 12.596, 25.054], [-11.174, 21.224, 25.054], [-11.506, 17.906, 25.054], [-11.838, 14.587, 25.054], [-14.161, 23.216, 25.054], [-14.493, 19.897, 25.054], [-14.825, 16.578, 25.054], [-7.634, 14.144, 27.914], [-3.984, 18.791, 27.914], [-4.316, 15.472, 27.914], [-10.621, 16.136, 27.914], [-6.971, 20.782, 27.914], [-7.302, 17.463, 27.914], [-13.608, 18.127, 27.914], [-9.957, 22.773, 27.914], [-10.289, 19.454, 27.914], [-16.595, 20.118, 27.914], [-12.944, 24.764, 27.914], [-13.276, 21.446, 27.914]]}, "structure_relaxed_by_DFT": {"cell_angstrom": [[3.982, 7.965, 0.0], [-11.947, 7.965, 0.0], [0.0, 0.0, 33.414]], "elements": ["Ba", "Ba", "Ba", "Ba", "Ba", "Ba", "Ba", "Ba", "O", "O", "O", "O", "O", "O", "O", "O", "Ti", "Ti", "Ti", "Ti", "Ti", "Ti", "Ti", "Ti", "O", "O", "O", "O", "O", "O", "O", "O", "O", "O", "O", "O", "O", "O", "O", "O", "Ba", "Ba", "Ba", "Ba", "Ba", "Ba", "Ba", "Ba", "O", "O", "O", "O", "O", "O", "O", "O", "Ti", "Ti", "Ti", "Ti", "Ti", "Ti", "Ti", "Ti", "O", "O", "O", "O", "O", "O", "O", "O", "O", "O", "O", "O", "O", "O", "O", "O", "Ba", "Ba", "Ba", "Ba", "Ba", "Ba", "Ba", "Ba", "O", "O", "O", "O", "O", "O", "O", "O", "Ti", "Ti", "Ti", "Ti", "Ti", "Ti", "Ti", "Ti", "O", "O", "O", "O", "O", "O", "O", "O", "O", "O", "O", "O", "O", "O", "O", "O", "Pb", "Pb", "Pb", "Pb", "Pb", "Pb", "Pb", "Pb", "Pb", "Pb", "Pb", "Pb", "Pb", "Pb", "Pb", "Pb", "Pb", "Pb", "Pb", "Pb", "Pb", "Pb", "Pb", "Pb", "Pb", "Pb", "Pb", "Pb", "Pb", "Pb", "Pb", "Pb", "Pb", "Pb", "Pb", "Pb", "Pb", "Pb", "Pb", "Pb", "Pb", "Pb", "Pb", "Pb", "Pb", "Pb", "Pb", "Pb"], "positions_angstrom": [[-7.975, 7.959, 15.422], [-7.978, 11.941, 15.428], [-3.992, 3.968, 15.413], [-3.996, 7.951, 15.413], [-3.996, 11.937, 15.413], [-7.981, 15.913, 15.428], [-0.019, 3.958, 15.425], [-0.015, 7.944, 15.419], [-5.965, 5.976, 15.45], [-5.967, 9.959, 15.426], [-1.978, 2.0, 15.421], [-1.983, 5.987, 15.434], [-1.985, 9.967, 15.466], [-5.97, 13.947, 15.42], [-9.951, 9.965, 15.421], [2.001, 5.98, 15.421], [-6.004, 5.948, 13.552], [-6.008, 9.933, 13.554], [-2.019, 1.952, 13.553], [-2.018, 5.937, 13.552], [-2.02, 9.925, 13.55], [-6.006, 13.915, 13.554], [-9.987, 9.926, 13.554], [1.962, 5.937, 13.553], [-7.944, 5.98, 13.519], [-7.948, 9.963, 13.514], [0.011, 9.964, 13.521], [-3.967, 5.982, 13.518], [-3.96, 9.964, 13.521], [-7.95, 13.945, 13.511], [0.014, 1.998, 13.51], [0.013, 5.981, 13.514], [-5.966, 7.975, 13.518], [-5.967, 11.959, 13.513], [-1.984, 4.004, 13.515], [-1.983, 7.989, 13.522], [-5.965, 3.998, 13.523], [-9.949, 7.979, 13.512], [1.998, 3.998, 13.512], [1.998, 7.982, 13.512], [-7.97, 7.961, 11.474], [-7.97, 11.943, 11.473], [-3.986, 3.977, 11.476], [-3.988, 7.96, 11.477], [-3.989, 11.944, 11.476], [-0.004, -0.005, 11.472], [-0.004, 3.976, 11.473], [-0.003, 7.959, 11.475], [-5.97, 5.974, 11.47], [-5.968, 9.956, 11.462], [-1.991, 1.996, 11.46], [-1.99, 5.98, 11.465], [-1.988, 9.96, 11.475], [-5.968, 13.941, 11.459], [-9.952, 9.959, 11.459], [1.993, 5.977, 11.46], [-5.974, 5.974, 9.522], [-5.974, 9.956, 9.522], [-1.991, 1.991, 9.522], [-1.991, 5.974, 9.522], [-1.991, 9.956, 9.522], [-5.974, 13.938, 9.522], [-9.956, 9.956, 9.522], [1.991, 5.974, 9.522], [-7.965, 5.974, 9.522], [-7.965, 9.956, 9.522], [0.0, 9.956, 9.522], [-3.982, 5.974, 9.522], [-3.982, 9.956, 9.522], [-7.965, 13.938, 9.522], [0.0, 1.991, 9.522], [0.0, 5.974, 9.522], [-5.974, 7.965, 9.522], [-5.974, 11.947, 9.522], [-1.991, 3.982, 9.522], [-1.991, 7.965, 9.522], [-5.974, 3.982, 9.522], [-9.956, 7.965, 9.522], [1.991, 3.982, 9.522], [1.991, 7.965, 9.522], [-7.955, 7.974, 7.445], [-7.955, 11.956, 7.445], [-3.973, 3.991, 7.445], [-3.973, 7.974, 7.445], [-3.973, 11.956, 7.445], [-11.938, 7.974, 7.445], [0.009, 3.991, 7.445], [0.009, 7.974, 7.445], [-5.986, 5.961, 7.501], [-5.986, 9.943, 7.501], [-2.004, 1.978, 7.501], [-2.004, 5.961, 7.501], [-2.004, 9.943, 7.501], [-5.986, 13.925, 7.501], [-9.968, 9.943, 7.501], [1.979, 5.961, 7.501], [-5.898, 6.048, 5.63], [-5.898, 10.03, 5.63], [-1.915, 2.065, 5.63], [-1.915, 6.048, 5.63], [-1.915, 10.03, 5.63], [-5.898, 14.012, 5.63], [-9.88, 10.03, 5.63], [2.067, 6.048, 5.63], [-8.066, 5.91, 5.5], [-8.066, 9.892, 5.5], [-0.102, 9.892, 5.5], [-4.084, 5.91, 5.5], [-4.084, 9.892, 5.5], [-8.066, 13.875, 5.5], [-0.102, 1.928, 5.5], [-0.102, 5.91, 5.5], [-6.037, 7.863, 5.5], [-6.037, 11.845, 5.5], [-2.054, 3.88, 5.5], [-2.054, 7.863, 5.5], [-2.054, 11.845, 5.5], [-10.019, 7.863, 5.5], [1.928, 3.88, 5.5], [1.928, 7.863, 5.5], [-8.015, 14.136, 19.04], [-4.373, 18.729, 19.075], [-4.744, 15.424, 19.092], [-10.961, 16.185, 19.049], [-7.31, 20.874, 19.054], [-7.667, 17.531, 19.036], [-13.965, 18.083, 18.644], [-10.267, 22.692, 18.829], [-10.64, 19.427, 18.983], [-17.021, 20.12, 19.041], [-13.393, 24.822, 18.913], [-13.717, 21.498, 18.726], [-6.708, 15.695, 21.75], [-7.012, 12.365, 21.745], [-3.329, 16.982, 21.735], [-9.684, 17.708, 21.735], [-10.005, 14.371, 21.752], [-6.361, 19.011, 21.75], [-12.722, 19.672, 21.568], [-13.055, 16.383, 21.623], [-9.377, 21.037, 21.697], [-15.587, 21.602, 21.694], [-15.931, 18.282, 21.633], [-12.333, 22.956, 21.571], [-5.326, 17.267, 24.674], [-5.658, 13.948, 24.674], [-5.99, 10.63, 24.674], [-8.313, 19.258, 24.674], [-8.645, 15.939, 24.674], [-8.977, 12.621, 24.674], [-11.3, 21.249, 24.674], [-11.632, 17.931, 24.674], [-11.963, 14.612, 24.674], [-14.286, 23.24, 24.674], [-14.618, 19.922, 24.674], [-14.95, 16.603, 24.674], [-7.76, 14.169, 27.534], [-4.109, 18.816, 27.534], [-4.441, 15.497, 27.534], [-10.747, 16.161, 27.534], [-7.096, 20.807, 27.534], [-7.428, 17.488, 27.534], [-13.733, 18.152, 27.534], [-10.083, 22.798, 27.534], [-10.415, 19.479, 27.534], [-16.72, 20.143, 27.534], [-13.07, 24.789, 27.534], [-13.402, 21.47, 27.534]]}, "run_times": ["search of a film's placings with PET-MAD (168 atoms): 125 s on 16 vCPUs (Intel Xeon).", "r²SCAN+rVV10 relaxation of a slab, 5 runs (48 to 168 atoms): 33 to 914 s each on 16 vCPUs (AMD EPYC, Intel Xeon).", "r²SCAN+rVV10 relaxation of a joined cell (168 atoms): 813 s on 32 vCPUs (Intel Xeon).", "r²SCAN+rVV10 relaxation of a bare slab, 2 runs (120 atoms): 221 to 379 s each on 16 vCPUs (AMD EPYC, Intel Xeon).", "r²SCAN+rVV10 relaxation of a bare film in the DFT code, 2 runs (48 atoms): 50 to 213 s each on 16 vCPUs (AMD EPYC, Intel Xeon).", "r²SCAN+rVV10 single point of a crystal (5 atoms): 4 s on 16 vCPUs (Intel Xeon).", "HSE06 single point of a crystal (5 atoms): 20 s on 16 vCPUs (Intel Xeon).", "r²SCAN+rVV10 single point of a joined cell (168 atoms): 168 s on 32 vCPUs (Intel Xeon)."]}